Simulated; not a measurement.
{"formula": "NaTlWCl6", "space_group": "P-31c", "property": "relaxed structure and formation energy", "method": {"name": "r²SCAN+U+rVV10 (U = 3 eV on W)", "program": "dft", "known_error": "On oxides and halides with a U in our tests, it missed measured formation enthalpies by 0.03 eV per atom and volumes by 2% on average. Its competing phases and elements may have used any of our builds. Put on one zero, their energies agreed within 0.13 meV per atom in nine of ten, but about one magnetic run in fifty ended in another state."}, "notes": ["A learned potential took the relaxation's first steps, and DFT finished it. No distortion of lower symmetry was looked for, except any that an order of spins or orbitals brings, so the crystal may be unstable against one.", "The values with spin–orbit coupling rest on a further run, with no atom moved and the spins started along c. All the others leave it out.", "The hull is built from a list of measured and predicted phases of these elements, in the same method. Most of those were relaxed by a learned potential and then loosely by DFT, which in a few left the potential's cell as it was.", "The energies of the metals with a U, and of O₂, F₂ and Cl₂, each have a shift that is fitted to measured formation enthalpies.", "The formation energy is relative to bcc Na, hcp Tl, W's fitted energy and Cl₂'s fitted energy.", "Our list of phases has no other structure of this formula, so none was compared.", "The formation energy isn't corrected for spin–orbit coupling.", "The magnetic orders were compared without spin–orbit coupling, which is strong on W, and can change which is lowest.", "r²SCAN+U+rVV10 can choose the wrong magnetic order, or give one to a crystal that really has none."], "caution": "Some of these results are doubtful; see the notes after them.", "values": {"formation_energy_eV_per_atom": -1.287, "energy_above_hull_meV_per_atom": 61, "band_gap_eV": 1.57, "gap_is_direct": false, "least_direct_gap_eV": 1.69, "density_g_per_cm3": 3.94, "volume_Å3_per_atom": 29.2, "magnetic_order": "antiferromagnetic", "kind_of_order_is_decided_in_this_method": true, "net_moment_μB_per_formula_unit": 0.0, "band_gap_with_spin_orbit_eV": 1.51, "dimensions_of_bonding": 3, "is_polar": false, "nearest_neighbours_Å": {"W–Cl": 2.4, "Na–Cl": 2.77, "Tl–Cl": 3.13}, "neighbours": {"Na": "6 Cl at 2.77 Å [NaCl₆ octahedron, angles 74 to 97°]", "Tl": "6 Cl at 3.13 Å [TlCl₆ octahedron]", "W": "6 Cl at 2.40 Å [WCl₆ octahedron]", "Cl": "1 W at 2.40 Å, 1 Na at 2.77 Å and 1 Tl at 3.13 Å"}, "shortest_distances_of_other_pairs_Å": {"Na–W": 3.95}, "lowest_mixture_of_other_formulas": [{"formula": "Na2WCl6", "space_group": "P2_1/c", "share_of_atoms": 0.5, "formation_energy_eV_per_atom": -1.525, "structure_is_from": "our own calculations"}, {"formula": "Tl2WCl6", "space_group": "Fm-3m", "share_of_atoms": 0.5, "formation_energy_eV_per_atom": -1.171, "structure_is_from": "the Materials Project"}], "energy_above_that_mixture_meV_per_atom": 61}, "structure": {"cell": {"a": 6.833, "c": 13}, "sites": [["Na", "2c", "1/3", "2/3", 0.25], ["Tl", "2b", 0, 0, 0], ["W", "2d", "2/3", "1/3", 0.25], ["Cl", "12i", 0.0406, 0.3878, 0.6427]], "relaxed_in": "r²SCAN+U+rVV10 (U = 3 eV on W)", "before_relaxation": {"source": "a calculated one from the Alexandria database", "space_group": "P-31c", "cell": {"a": 6.98, "c": 13.251}, "sites": [["Na", "2c", "1/3", "2/3", 0.25], ["Tl", "2b", 0, 0, 0], ["W", "2d", "2/3", "1/3", 0.25], ["Cl", "12i", 0.0465, 0.3939, 0.6451]]}}, "notes_on_the_results": {"notes": ["Through its 6 Cl, Na shares edges with 3 W, and corners with 6 Tl. Through its 6 Cl, Tl shares corners with 6 Na and 6 W. Through its 6 Cl, W shares edges with 3 Na, and corners with 6 Tl.", "Occupations of the d shells' natural orbitals, out of 1 for each spin, with U = 3 eV on W: W, majority 0.98 × 2, 0.40 × 2, 0.24 and minority 0.36 × 2, 0.18, 0.15 × 2.", "The electrons with a U may settle in several states, and this is the lowest that a search found in this cell.", "The band gap is indirect, from K to Γ. The least direct gap lies at K.", "The gap in r²SCAN+U+rVV10 may be too narrow, but a U on Mo or W can also open a gap in a crystal that is really a metal."]}, "run_times": {"relaxation_and_ground_state": ["The learned potential PET-MAD, first guess at the structure, which DFT may not use (18 atoms): 14 s on 4 vCPUs (AMD EPYC).", "r²SCAN+U+rVV10 single point, 2 runs (18 atoms, 32 k-points): 27 s (light settings) and 1.7 min (spin-polarised) on 4 vCPUs (Intel Xeon).", "r²SCAN+U+rVV10 search for the lowest filling of the orbitals, 2 runs (18 atoms, 12 k-points, spin-polarised, light settings): 33 s to 6.3 min each on 4 vCPUs (Intel Xeon).", "r²SCAN+U+rVV10 single point, 5 runs (18 atoms, spin-polarised): from 18 s (12 k-points, light settings) to 26 s (32 k-points) on 4 vCPUs (Intel Xeon), summing to 1.8 min.", "r²SCAN+U+rVV10 single point, 4 runs (36 atoms, 16 k-points, spin-polarised, light settings): 10 to 26 s each on 16 vCPUs, summing to 72 s.", "r²SCAN+U+rVV10 relaxation, 3 runs (18 atoms, spin-polarised): from 8 s (75 k-points, 2 steps) to 51 s (32 k-points, 7 steps) on 16 vCPUs, summing to 84 s.", "r²SCAN+U+rVV10 single point with band energies, 3 runs (18 atoms, spin-polarised): from 12 s (75 k-points, bands at 25 k-points) to 21 s (75 k-points, bands at 10 k-points) on 16 vCPUs, summing to 47 s.", "r²SCAN+U+rVV10+SOC single point with band energies (18 atoms, 18 k-points, bands at 10 k-points): 28 s on 16 vCPUs (Intel Xeon).", "Together these used 1.8 vCPU-hours."]}}